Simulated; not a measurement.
{"formula": "Sr3GaAs3", "space_group": "Cmce", "property": "relaxed structure and formation energy", "method": {"name": "r²SCAN+rVV10", "program": "dft"}, "notes": ["A learned potential took the relaxation's first steps, and DFT finished it. No distortion of lower symmetry was looked for, except any that an order of spins or orbitals brings, so the crystal may be unstable against one.", "The hull is built from a list of measured and predicted phases of these elements, in the same method. Most of those were relaxed by a learned potential and then loosely by DFT, which in a few left the potential's cell as it was.", "A label such as Sr1 counts that element's sites, in the structure's order."], "caution": "Some of these results are doubtful; see the notes after them.", "values": {"formation_energy_eV_per_atom": -1.228, "energy_above_hull_meV_per_atom": 0, "cohesive_energy_eV_per_atom": 3.81, "band_gap_eV": 0.81, "gap_is_direct": true, "least_direct_gap_eV": 0.81, "density_g_per_cm3": 4.66, "volume_Å3_per_atom": 28.37, "magnetic_order": "none", "dimensions_of_bonding": 3, "is_polar": false, "nearest_neighbours_Å": {"Ga–As": 2.49, "Sr–Ga": 3.11, "Sr–As": 3.15}, "neighbours": {"Sr1": "6 As at 3.15 to 3.45 Å and 2 Ga at 3.24 Å [SrAs₆ octahedron, angles 68 to 103°]", "Sr2": "1 Ga at 3.11 Å and 6 As at 3.16 to 3.46 Å [SrAs₆ octahedron, angles 74 to 99°]", "Ga": "4 As (2 at 2.49 and 2 at 2.52 Å) and 2 Sr at 3.11 Å [GaAs₄ tetrahedron, angles 97 to 114°]", "As1": "2 Ga at 2.52 Å (83° apart) and 6 Sr at 3.15 to 3.46 Å", "As2": "1 Ga at 2.49 Å and 6 Sr at 3.16 to 3.37 Å"}, "shortest_distances_of_other_pairs_Å": {"Ga–Ga": 3.33}, "lowest_mixture_of_other_formulas": [{"formula": "Sr5As4", "space_group": "Cmce", "share_of_atoms": 0.429, "formation_energy_eV_per_atom": -1.361, "structure_is_by_analogy": true}, {"formula": "Sr3Ga2As4", "space_group": "C2/c", "share_of_atoms": 0.429, "formation_energy_eV_per_atom": -1.06, "structure_is_from": "the Materials Project"}, {"formula": "SrGaAs", "space_group": "Pnma", "share_of_atoms": 0.143, "formation_energy_eV_per_atom": -0.965, "structure_is_from": "Alexandria"}], "energy_above_that_mixture_meV_per_atom": -52}, "measured": ["Measured on Sr3GaAs3 (orthorhombic): density 4.63 g/cm³ (200 K, X-ray density).", "Measured on Sr3GaAs3 (Pnma): volume 28.54 Å³/atom (200 K, diffraction)."], "structure": {"cell": {"a": 19.212, "b": 6.515, "c": 12.693}, "sites": [["Sr", "8f", 0, 0.1833, 0.1473], ["Sr", "16g", 0.1761, 0.1935, 0.8698], ["Ga", "8d", 0.4133, 0, 0], ["As", "8f", 0, 0.2065, 0.3954], ["As", "16g", 0.1597, 0.2086, 0.6213]], "relaxed_in": "r²SCAN+rVV10", "before_relaxation": {"source": "a calculated one from the Alexandria database", "space_group": "Cmce", "cell": {"a": 19.451, "b": 6.589, "c": 12.816}, "sites": [["Sr", "8f", 0, 0.1831, 0.1468], ["Sr", "16g", 0.1766, 0.1935, 0.8701], ["Ga", "8d", 0.4132, 0, 0], ["As", "8f", 0, 0.2066, 0.3948], ["As", "16g", 0.1599, 0.2103, 0.6218]]}}, "notes_on_the_results": {"notes": ["Through its 6 As, Sr1 shares faces with 2 Ga, edges with 12 Sr, and corners with 6 Sr (Sr–As–Sr 161 to 170°) and 4 Ga. Through its 6 As, Sr2 shares a face with 1 Ga, edges with 12 Sr, and corners with 6 Sr (Sr–As–Sr 156 to 168°) and 4 Ga. Through its 4 As, Ga shares faces with 4 Sr, an edge with 1 Ga, and corners with 12 Sr.", "The formation energy is relative to fcc Sr (ferromagnetic in r²SCAN+rVV10, unlike the real metal; the moments lower that metal by about 8 meV per Sr atom), α-Ga and grey As.", "Another structure of this formula, a measured one (COD 1540501) in space group Pnma, is level with the crystal, and has nearly the same volume.", "The relaxed crystal is itself among the listed phases, one built by analogy with a form of Sr₃AlAs₃.", "No moments survive from a start with parallel spins.", "The band gap is direct, at Γ.", "At its size, the gap in r²SCAN+rVV10 is typically 20 to 40% too narrow, by our tests, and can be under half the real one."], "on_the_method": {"known_error": "On compounds with a large volume per atom in our tests, it missed measured formation enthalpies by 0.06 eV per atom and volumes by 1.7% on average. Its competing phases and elements may have used any of our builds. Put on one zero, their energies agreed within 0.13 meV per atom in nine of ten, but about one magnetic run in fifty ended in another state."}}, "run_times": {"relaxation_and_ground_state": ["The learned potential PET-MAD, first guess at the structure, which DFT may not use (28 atoms): 19 s on 4 vCPUs (Intel Xeon).", "r²SCAN+rVV10 single point, 2 runs (28 atoms): 11 s (12 k-points, spin-polarised) and 15 s (48 k-points) on 16 vCPUs (AMD EPYC).", "r²SCAN+rVV10 relaxation (28 atoms, 45 k-points, 5 steps): 17 s on 16 vCPUs (AMD EPYC).", "r²SCAN+rVV10 single point with band energies, 2 runs (28 atoms, 45 k-points): 12 s (bands at 4 k-points) and 38 s (bands at 49 k-points) on 16 vCPUs (AMD EPYC).", "Together these used 26 vCPU-minutes."]}}